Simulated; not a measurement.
{"formula": "Na2BiPuSe4", "space_group": "P2/m", "property": "magnetic ordering temperature, exchange couplings and magnons", "method": {"name": "r²SCAN+rVV10 fit to collinear orders' energies, with a classical Monte Carlo", "program": "The DFT code and UppASD 6.0.2", "known_error": "Our tests had too few crystals with such spins to give its error."}, "notes": ["The couplings are from the energies of collinear orders, with the relaxed crystal held. 20 runs were made, in cells of up to 32 atoms. The k-meshes have 24 to 60 points.", "The Curie–Weiss temperature is much rougher than an ordering temperature, and can have the wrong sign where couplings compete.", "With the same couplings, quantum spins S would have mean-field and Curie–Weiss temperatures (S + 1)/S times as large as these classical ones.", "The remaining notes are on the crystal's structure and ground state.", "A partly filled 5f shell has several states in r²SCAN, and a calculation can end in one that is up to 0.1 eV per atom above the lowest, with another gap and another ranking of the magnetic orders.", "r²SCAN puts the filled 5f levels of plutonium too high and the empty ones too low, so the real gap may be much wider than r²SCAN's.", "The ground state's two gaps alone don't show whether spin–orbit coupling has inverted the bands.", "With spin–orbit coupling a gap in r²SCAN+rVV10 is usually too narrow, unless the bands are inverted, so it needn't be nearer the real one than the gap without.", "r²SCAN+rVV10 can choose the wrong magnetic order, or give one to a crystal that really has none."], "caution": "Some of these results are doubtful; see the notes after them.", "values": {"curie_temperature_K": null}, "structure": {"cell": {"a": 7.277, "b": 4.223, "c": 7.303, "beta": 109.59}, "sites": [["Na", "1a", 0, 0, 0], ["Na", "1e", 0.5, 0.5, 0], ["Bi", "1f", 0, 0.5, 0.5], ["Pu", "1g", 0.5, 0, 0.5], ["Se", "2m", 0.2489, 0, 0.7405], ["Se", "2n", 0.2555, 0.5, 0.2615]], "relaxed_in": "r²SCAN+rVV10", "starting_structure": "a calculated one from the Alexandria database"}, "ground_state": {"method": "r²SCAN+rVV10", "program": "dft", "energy_above_hull_meV_per_atom": 0, "magnetic_order": "ferromagnetic"}, "notes_on_the_results": {"notes": ["The fit is too poor for any of the figures below to be given as a value. Such a misfit comes from couplings of more than two spins, from orbitals that are filled differently in different orders, or from longer couplings than could be fitted.", "They are fitted to E = −Σ J e·e over pairs of unit vectors, so a positive J favours parallel spins. There are 7 couplings, out to 8.4 Å, which take in those of longer bonds. Of the couplings, 3 are too small to tell from none, and taken as none. The fit misses the energies by 3.1 meV per spin, where those energies span 22 meV per spin. The spins are Pu 5.0 μB, by the orders' net moments. Spin–orbit coupling is left out, and the functional describes the f moments of Pu badly, so what follows may be far from the truth.", "The chief couplings in meV, each with the first atom's number of such neighbours: Pu–Pu +5.71 (2 at 4.22 Å), −3.24 (2 at 7.28 Å), +1.84 (4 at 8.41 Å), +3.07 (2 at 8.45 Å).", "All of one atom's couplings add up to: Pu +18.4 meV.", "In the model this order is stable against every small turn, so no spiral, canting or other order lies lower.", "In a classical Monte Carlo (UppASD) it orders at 21 K, against 71 K in mean field. In one direction its order has next to no stiffness, since its layers or chains are hardly coupled or since couplings cancel, and a lone layer or chain of such spins never quite orders. So the Monte Carlo's figure is only an estimate: the temperature at which the order spreads across the finite sample that was simulated, or across one of its layers. Whether and where the real crystal orders would depend on its anisotropy and on quantum fluctuations, which are left out. The Curie–Weiss temperature is +71 K for these classical spins.", "Magnons, by UppASD's linear spin-wave theory without anisotropy: their band is 15 meV wide, and the long waves depend too much on distant couplings to be settled.", "The remaining notes are on the crystal's structure and ground state.", "The ground state's moments on plutonium are the spins alone, without the orbital moments that spin–orbit coupling brings. The real moments on plutonium, and their order, may be quite different, or they may vanish."]}, "run_times": {"this_property": ["r²SCAN+rVV10 single point, 20 runs (spin-polarised): from 38 s (16 atoms, 48 k-points) to 8.6 min (32 atoms, 32 k-points) on 16 vCPUs, summing to 60 min.", "UppASD, classical Heisenberg Monte Carlo temperature scan with the model's ground state and spin waves (1 spin and 5 couplings per cell, supercells of some thousands of spins): 23 s on 16 vCPUs (Intel Xeon).", "Together these used 16 vCPU-hours."]}}